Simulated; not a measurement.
{"formula": "SrTiO3", "space_group": "Pm-3m", "property": "the optical frequencies, with the atoms that move in each", "method": {"name": "lattice dynamics at Γ, starting from the crystal as relaxed in PBE", "program": "our DFT code", "run_in": "PBE", "as_run": ["Our DFT code calculated the vibrations at Γ by perturbation theory in PBE, for the relaxed crystal."], "in_general": "The harmonic frequencies at the zone centre of the primitive cell are calculated in the ground state's own method and magnetic order, for a metal or an insulator. They leave out the longitudinal shift, anharmonicity and the rest of the zone, so they can't show that a crystal is stable. Against 15 or more crystals' measurements, r²SCAN's and HSE06's highest frequency was typically 2 or 3% off, more if soft. Our DFT code gives the force constants, or VASP the forces on displaced atoms, from which our own scripts take them. The scripts impose the crystal's symmetry and the acoustic sum rule, and find the modes.", "caveats": ["An imaginary frequency means that in PBE the crystal would distort along that vibration."]}, "notes": ["Our DFT code calculated the vibrations at Γ by perturbation theory in PBE, for the relaxed crystal."], "caution": "Some of these results are doubtful; see the notes after them.", "values": {"lowest_optical_vibration_at_Γ_in_cm⁻¹": -140, "highest_vibration_at_Γ_without_the_longitudinal_shift_in_cm⁻¹": 509}, "structure": {"cell": {"a": 3.936}, "sites": [["Sr", "1a", 0, 0, 0], ["Ti", "1b", 0.5, 0.5, 0.5], ["O", "3c", 0, 0.5, 0.5]], "relaxed_in": "PBE", "starting_structure": "a measured one from the Crystallography Open Database"}, "notes_on_the_results": {"notes": ["Optical vibrations at Γ in cm⁻¹, each with the element that has the largest share of its kinetic energy: 140i (×3, 64% O), 144 (×3, 49% Sr), 233 (×3, 100% O), 509 (×3, 99% O). In a polar crystal these are the transverse frequencies.", "An imaginary frequency means that in PBE the crystal would distort along that vibration. Moving the atoms along the vibration at 140i cm⁻¹ would lower the space group to P4mm, R3m or Amm2, or further, depending on how its components are combined.", "With an imaginary vibration, no element's frequency in step with its copies is given, nor the root mean square of all."]}, "run_times": {"this_calculation": ["Our DFT code, PBE DFPT Γ-point phonons with their ground state (5 atoms, 256 k-points): 34 s on 4 vCPUs (Intel Xeon)."]}}